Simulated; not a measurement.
{"formula": "CaGa2SnO6", "space_group": "R3", "property": "spin–orbit splittings at the band edges", "method": {"name": "r²SCAN with spin–orbit coupling", "program": "dft", "known_error": "In our tests on 11 semiconductors with no atom heavier than tellurium, r²SCAN's split-off energies were typically 5% under the measured ones (in Carrier and Wei, arXiv:cond-mat/0403409), while its gaps are usually too narrow, and its spin splittings have had only one test against measurement (Sakano et al., arXiv:1205.3005)."}, "notes": ["The bands, and so the gap, were made self-consistent with spin–orbit coupling, with no atom moved.", "Coordinates of k are in the reciprocal axes of the conventional cell.", "The remaining notes are on the crystal's structure and ground state.", "The gap in r²SCAN is typically 20 to 30% too narrow, by our tests."], "structure": {"cell": {"a": 5.278, "c": 13.888}, "sites": [["Ca", "3a", 0, 0, 0], ["Ga", "3a", 0, 0, 0.2254], ["Ga", "3a", 0, 0, 0.7276], ["Sn", "3a", 0, 0, 0.5177], ["O", "9b", 0.0327, 0.3407, 0.7949], ["O", "9b", 0.0862, 0.732, 0.2895]], "relaxed_in": "r²SCAN", "starting_structure": "a calculated one from the Alexandria database"}, "values": {"r²SCAN_gap_without_the_coupling_eV": 2.84, "r²SCAN_gap_with_the_coupling_eV": 2.83, "valence_top_at": "near k = (0.38, −0.33, 0.49)", "conduction_bottom_at": "Γ", "valence_spin_splitting_meV": 6, "conduction_spin_splitting_meV": 0, "conduction_spin_splitting_coefficient_α_eV_Å": "under 0.05"}, "ground_state": {"method": "r²SCAN", "program": "dft", "energy_above_hull_meV_per_atom": 79, "magnetic_order": "none"}, "notes_on_the_results": {"notes": ["Without the coupling, neither edge is a threefold level that lies clear of the other bands, so no split-off energy is given.", "Spins at the valence edge: the band's two branches lie 5.7 meV apart. The edge is a valley away from the k-points at which time reversal makes them meet, so it has no linear coefficient.", "Spins at the conduction edge: the band's two branches lie within 1 meV of each other. Near Γ they have no splitting that is linear in k, or one with a coefficient under 0.05 eV Å. The fit gives about 0.046, which is too small to be resolved here."]}, "run_times": {"this_property": ["r²SCAN+SOC single point with band energies (10 atoms, 98 k-points, with a search for the band edges over many further k-points): 14 s on 16 vCPUs (AMD EPYC)."]}}